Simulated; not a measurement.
{"formula": "Y2NiRh3Ge4", "space_group": "P-4m2", "property": "magnetic ground state among collinear orders", "method": {"name": "r²SCAN", "program": "dft", "known_error": "On metals of V to Ni other than oxides and halides in our tests, it told rightly whether a magnet has a net moment or is an antiferromagnet in 82 of 96, made strong magnets' net moments 14% too large on average, and gave moments to 13 of 22 that have no magnetic order. Its competing phases and elements may have used any of our builds. Put on one zero, their energies agreed within 0.13 meV per atom in nine of ten, but about one magnetic run in fifty ended in another state."}, "notes": ["The moments are spins alone, and a site's is that within a sphere whose radius is about 0.4 of its atom's shortest bond.", "A label such as Rh1 counts that element's sites, in the structure's order.", "The polarisation is averaged over about 0.1 eV.", "Moments that are too large can reverse the polarisation's sign, as they do in iron.", "In our tests r²SCAN made most magnetic metals' net moments too large, a few by over half. A weak moment can be several times too large, and even a large one may not be real."], "caution": "Some of these results are doubtful; see the notes after them.", "values": {"magnetic_order": "ferromagnetic", "kind_of_order_is_decided_in_this_method": false, "net_moment_μB_per_formula_unit": 0.49, "magnetisation_T": 0.033, "site_moments_μB": {"Ni": 0.34, "Rh1": 0.16}, "spin_polarisation_at_fermi_level_percent": 2, "list_of_orders": [{"order": "spins opposed in none of the Ni–Ni pairs at 4.14 Å and all at 10.07 Å", "energy_meV_per_magnetic_atom": -2.7}, {"order": "parallel spins (0.1 μB on Rh)", "energy_meV_per_magnetic_atom": 0}, {"order": "spins opposed in all of the Ni–Ni pairs at 4.14 Å and none at 10.07 Å (no moment on Rh)", "energy_meV_per_magnetic_atom": 1.9}, {"order": "spins opposed in all of the Ni–Ni pairs at 4.14 Å and all at 10.07 Å (no moment on Rh)", "energy_meV_per_magnetic_atom": 3.4}]}, "structure": {"cell": {"a": 4.137, "c": 10.07}, "sites": [["Y", "2g", 0, 0.5, 0.2517], ["Ni", "1a", 0, 0, 0], ["Rh", "1b", 0.5, 0.5, 0], ["Rh", "2g", 0, 0.5, 0.6314], ["Ge", "1c", 0.5, 0.5, 0.5], ["Ge", "1d", 0, 0, 0.5], ["Ge", "2g", 0, 0.5, 0.871]], "relaxed_in": "r²SCAN", "starting_structure": "a calculated one from the Alexandria database"}, "ground_state": {"method": "r²SCAN", "program": "dft", "energy_above_hull_meV_per_atom": 80}, "notes_on_the_results": {"notes": ["By their coarse meshes of k-points, the list's energies can be several meV off.", "The magnetic order is undecided, since the lowest states are too close to rank with confidence. One of them has opposed spins and no net moment, and the values are for another. DFT often gives a metal weak moments that the real one lacks, so this one's may not be real.", "No state is clearly lower than this one, of those found from eight collinear starts. The list's distances and energies, per Ni, are from rougher runs with fewer k-points, on the structure relaxed from parallel spins. With the full k-points, and relaxed only where that promised a gain, the best other state lies 0.1 meV per Ni lower. That is so slight that parallel spins are shown by convention. The list leaves out further states, from +12.0 up."]}}